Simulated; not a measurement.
{"formula": "RbInP2O7", "space_group": "P2_1/c", "property": "effective masses", "method": {"name": "r²SCAN without spin–orbit coupling or phonons, as the bare bands' conductivity masses, averaged over each edge's carriers at 300 K", "program": "The DFT code and BoltzTraP2 26.3.1", "known_error": "We have no test on bands as narrow as its holes', whose masses depend strongly on the functional, and whose real carriers often hop as small polarons, while in our tests the electrons' masses of 12 semiconductors were 8% off HSE06's."}, "notes": ["A carrier's mass is the harmonic mean over directions.", "The distance to the next band is the least at one k-point, among the states within 0.1 eV of the edge.", "Coordinates of k are in the reciprocal axes of the conventional cell.", "The remaining notes are on the crystal's structure and ground state.", "The gap in r²SCAN is typically 20 to 30% too narrow, by our tests."], "structure": {"cell": {"a": 7.553, "b": 10.481, "c": 8.536, "beta": 105.56}, "sites": [["Rb", "4e", 0.1844, 0.1818, 0.0536], ["In", "4e", 0.2362, 0.5992, 0.2573], ["P", "4e", 0.1302, 0.5988, 0.8257], ["P", "4e", 0.4375, 0.6364, 0.6889], ["O", "4e", 0.0067, 0.0016, 0.2215], ["O", "4e", 0.0755, 0.731, 0.7539], ["O", "4e", 0.1371, 0.5913, 0.0022], ["O", "4e", 0.3232, 0.604, 0.5194], ["O", "4e", 0.335, 0.5687, 0.8109], ["O", "4e", 0.3697, 0.0805, 0.7672], ["O", "4e", 0.4528, 0.7217, 0.2302]], "relaxed_in": "r²SCAN", "starting_structure": "a measured one from the Crystallography Open Database"}, "values": {"electron_mass_mₑ": 0.52, "electron_masses_by_direction_mₑ": {"along b": 0.45, "at 5° from [10−1]": 0.56, "at 3° from [101]": 0.57}, "electron_density_of_states_mass_mₑ": 0.52, "effective_density_of_conduction_states_at_300_K_per_cm3": 9.3e+18, "conduction_bottom_at": "Γ", "distance_to_the_next_conduction_band_eV": 1.09, "hole_mass_mₑ": 5.7, "hole_masses_by_direction_mₑ": {"at 3° from the normal to the ab plane": 3.3, "along b": 6.3, "at 3° from a": 16}, "hole_density_of_states_mass_mₑ": 5.6, "effective_density_of_valence_states_at_300_K_per_cm3": 3.3e+20, "valence_top_at": "zone-boundary point k = (0.5, 0, 0)", "distance_to_the_next_valence_band_eV": 0.0}, "ground_state": {"method": "r²SCAN", "program": "dft", "energy_above_hull_meV_per_atom": 0, "magnetic_order": "none"}, "run_times": {"this_property": ["r²SCAN single point with band energies, 5 runs (44 atoms, 20 k-points): from 23 s (bands at 32 k-points) to 2.4 min (bands at 320 k-points) on 16 vCPUs (AMD EPYC), summing to 5.7 min.", "BoltzTraP2, band interpolation and Boltzmann transport (44 atoms, 9 bands, 426 irreducible k-points): 4 s on 4 vCPUs (AMD EPYC).", "Together these used 92 vCPU-minutes."]}}